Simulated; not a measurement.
{"formula": "C18H20N2Se2", "space_group": "P-1", "property": "relaxed structure and formation energy", "method": {"name": "r²SCAN+rVV10", "program": "dft", "known_error": "On molecular and organic crystals with hydrogen in our tests, none with a Hubbard U, it put 14 formation energies 0.1 eV per atom below their measured enthalpies, and made volumes 5% too small, on average. Its competing phases and elements may have used any of our builds. Put on one zero, their energies agreed within 0.13 meV per atom in nine of ten, but about one magnetic run in fifty ended in another state."}, "notes": ["The hull is built from a list of measured and predicted phases of these elements, in the same method. Most of those were relaxed by a learned potential and then loosely by DFT, which in a few left the potential's cell as it was.", "The formation energy leaves out zero-point energy, which matters with so much hydrogen.", "The cohesive energy is relative to free atoms, and not to free molecules.", "An organic compound can lie far above the hull and still keep, since its bonds change only over high barriers.", "The groups are judged by their atoms' distances, and leave out bonds to metals.", "A label such as C1 counts that element's sites, in the structure's order.", "The formation energy is relative to graphite, H₂ molecules, N₂ molecules and trigonal Se.", "Our list of phases has no other structure of this formula, so none was compared.", "In a crystal of molecules, the gap in r²SCAN+rVV10 was typically 35 to 45% narrower than by G₀W₀ in our tests."], "structure": {"cell": {"a": 4.8, "b": 7.13, "c": 12.15, "alpha": 77.32, "beta": 89.15, "gamma": 82.04}, "sites": [["C", "2i", 0.0009, 0.3157, 0.1923], ["C", "2i", 0.1054, 0.8237, 0.7223], ["C", "2i", 0.1198, 0.4895, 0.8243], ["C", "2i", 0.1621, 0.1925, 0.565], ["C", "2i", 0.228, 0.268, 0.1186], ["C", "2i", 0.3298, 0.7631, 0.6582], ["C", "2i", 0.3448, 0.431, 0.7614], ["C", "2i", 0.4491, 0.5696, 0.678], ["C", "2i", 0.4505, 0.9376, 0.9621], ["H", "2i", 0.0305, 0.3829, 0.8879], ["H", "2i", 0.0759, 0.3457, 0.5419], ["H", "2i", 0.1344, 0.1252, 0.4943], ["H", "2i", 0.2584, 0.0154, 0.9165], ["H", "2i", 0.3014, 0.3925, 0.0606], ["H", "2i", 0.3834, 0.1784, 0.5887], ["H", "2i", 0.4165, 0.867, 0.593], ["H", "2i", 0.3738, 0.4723, 0.3722], ["H", "2i", 0.436, 0.2797, 0.7762], ["H", "2i", 0.3979, 0.8009, 0.0148], ["N", "2i", 0.3348, 0.0942, 0.1188], ["Se", "2i", 0.0588, 0.9112, 0.3047]], "relaxed_in": "r²SCAN+rVV10", "before_relaxation": {"source": "a measured one from the Crystallography Open Database", "space_group": "P-1", "cell": {"a": 4.926, "b": 7.41, "c": 12.387, "alpha": 76.34, "beta": 88.23, "gamma": 79.9}, "sites": [["C", "2i", 0.002, 0.3005, 0.1946], ["C", "2i", 0.1057, 0.8334, 0.7233], ["C", "2i", 0.1142, 0.5083, 0.8207], ["C", "2i", 0.1556, 0.1938, 0.5669], ["C", "2i", 0.2291, 0.2521, 0.1217], ["C", "2i", 0.3293, 0.77, 0.6616], ["C", "2i", 0.3356, 0.4495, 0.7588], ["C", "2i", 0.4427, 0.5817, 0.6799], ["C", "2i", 0.4549, 0.9441, 0.9622], ["H", "2i", 0.0405, 0.4191, 0.8737], ["H", "2i", 0.0868, 0.3259, 0.5397], ["H", "2i", 0.1368, 0.1286, 0.5099], ["H", "2i", 0.2865, 0.0123, 0.923], ["H", "2i", 0.3047, 0.3494, 0.0763], ["H", "2i", 0.3466, 0.176, 0.5872], ["H", "2i", 0.403, 0.8569, 0.6071], ["H", "2i", 0.4067, 0.4564, 0.3616], ["H", "2i", 0.4112, 0.3223, 0.7703], ["H", "2i", 0.4188, 0.8236, 0.0057], ["N", "2i", 0.3261, 0.0861, 0.1175], ["Se", "2i", 0.0543, 0.9061, 0.3033]]}}, "values": {"formation_energy_eV_per_atom": 0.008, "energy_above_hull_meV_per_atom": 190, "cohesive_energy_eV_per_atom": 4.77, "band_gap_eV": 2.36, "gap_is_direct": false, "least_direct_gap_eV": 2.39, "density_g_per_cm3": 1.75, "volume_Å3_per_atom": 9.56, "magnetic_order": "none", "covalent_groups_of_non_metals_per_formula_unit": {"C18H20N2Se2": 1}, "dimensions_of_bonding": 0, "is_polar": false, "nearest_neighbours_Å": {"C–H": 1.08, "C–N": 1.27, "C–C": 1.38, "C–Se": 1.9}, "neighbours": {"C1": "3 C (1 at 1.40, 1 at 1.41 and 1 at 1.45 Å)", "C2": "2 C at 1.40 and 1.41 Å (119° apart) and 1 Se at 1.90 Å", "C3, C6, C7 and C8": "1 H at 1.08 to 1.09 Å and 2 C at 1.38 to 1.40 Å (C–C–C 119 to 122°)", "C4": "3 H at 1.09 Å and 1 Se at 1.96 Å", "C5": "1 H at 1.10 Å, 1 N at 1.27 Å and 1 C at 1.45 Å (N–C–C 123°)", "C9": "2 H at 1.10 Å (108° apart), 1 N at 1.44 Å and 1 C at 1.53 Å (N–C–C 109°)", "H1, H2, H3, H4, H5, H6, H7, H8, H9 and H10": "1 C at 1.08 to 1.10 Å", "N": "2 C at 1.27 and 1.44 Å (118° apart)", "Se": "2 C at 1.90 and 1.96 Å (99° apart)"}, "lowest_mixture_of_other_formulas": [{"formula": "CH4", "space_group": "I-43m", "share_of_atoms": 0.393, "formation_energy_eV_per_atom": -0.258, "structure_is_from": "the Materials Project"}, {"formula": "C", "share_of_atoms": 0.35}, {"formula": "(NH4)2Se5", "space_group": "P2_1/c", "share_of_atoms": 0.143, "formation_energy_eV_per_atom": -0.278, "structure_is_by_analogy": true}, {"formula": "NH3", "space_group": "P2_13", "share_of_atoms": 0.114, "formation_energy_eV_per_atom": -0.365, "structure_is_from": "the Materials Project"}], "energy_above_that_mixture_meV_per_atom": 190}, "measured": ["Measured at an unlisted temperature: a = 4.926 Å, b = 7.410 Å, c = 12.387 Å, α = 76.34°, β = 88.23° and γ = 79.90° (Panda et al., Dalton transactions, 2011; COD 7016058). The relaxed volume is 7.1% smaller. In the measured cell, the relaxed fractional coordinates put every atom but H within 0.14 Å of its measured place, and every H within 0.33 Å. A measured place of H is often rough, above all where it was found with X-rays, which hardly see H and put it too near the atom that it is bonded to.", "Measured: volume 10.30 Å³/atom (296 K, diffraction)."], "notes_on_the_results": {"notes": ["DFT reaches this structure both by itself and after a learned potential has taken the relaxation's first steps. No distortion of lower symmetry was looked for, except any that an order of spins or orbitals brings, so the crystal may be unstable against one.", "Its volume ends 7% smaller than in the measured structure from which it began. The calculation leaves out thermal and zero-point expansion.", "The strongest bonds, judged by their lengths, form separate C₁₈H₂₀N₂Se₂ groups, and the shortest contact between those is H–H at 2.24 Å. Between atoms other than H it is C–C at 3.38 Å.", "No moments survive from a start with parallel spins.", "The band gap is indirect, from the zone-boundary point k = (0.5, 0, −0.5) to a point near k = (0.39, 0.09, 0.04). The least direct gap lies at the zone-boundary point k = (0.5, 0, −0.5). Here k is in the reciprocal axes of the conventional cell."]}, "run_times": {"relaxation_and_ground_state": ["The learned potential PET-MAD, first guess at the structure, which DFT may not use (42 atoms): 22 s on 4 vCPUs (Intel Xeon).", "r²SCAN+rVV10 single point, 2 runs (42 atoms, 24 k-points, spin-polarised): 10 to 12 s each on 16 vCPUs (AMD EPYC).", "r²SCAN+rVV10 relaxation, 5 runs (42 atoms): from 8 s (24 k-points, 2 steps) to 26 s (24 k-points, 14 steps) on 16 vCPUs (AMD EPYC), summing to 82 s.", "r²SCAN+rVV10 single point with band energies, 3 runs (42 atoms, 24 k-points): from 11 s (bands at 48 k-points) to 20 s (bands at 109 k-points) on 16 vCPUs (AMD EPYC), summing to 47 s.", "Together these used 42 vCPU-minutes."]}}